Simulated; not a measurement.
{"material": "amorphous C₆₇B₂₆Si₇ at 3.052 g/cm³", "family": "covalent amorphous films", "design": {"base": "C", "second": "B", "second_percent": 26, "third": "Si", "third_percent": 7, "fourth": null, "fourth_percent": 0, "packing": 102}, "nominal_atomic_percent": {"B": 26.0, "C": 67.0, "Si": 7.0}, "method": "One cell of this glass, which learned potentials quenched from the melt and DFT then relaxed. One cell's values scatter about the glass's. Springs hindered gas molecules from forming while it was hot, and where there is Si they also hinder any O from bonding to C or H. The density is an input. So fast a quench leaves far more dangling bonds than a real film has, and the composition may really crystallise or unmix. VASP then calculated the cells in r²SCAN+rVV10 at one k-point, without spin. A cell counts as relaxed if no force is over 0.15 eV/Å. A learned potential proposes how the ions follow a strain or a field, and directions in which it slides are pinned. That can leave one cell's modulus a fifth too high. The moduli are Voigt's averages, an upper bound. Neighbours are counted within 0.4 Å of the sum of their covalent radii but not across four-membered rings, and their means are over the atoms other than hydrogen. The mean bond length averages each kind of bond's median, and leaves out bonds to hydrogen. The formation energy is from the elements' crystals and molecules, whose runs had their own cutoff and k-meshes, with no correction. The electrons' responses are plain r²SCAN's. The spectrum is of independent electrons on a finer mesh, with the empty bands raised by HSE06's shift. The index is at 633 nm, from ε∞ in a finite field, with that spectrum's dispersion. A defect's absorption can pull a cell's index below √ε∞.", "check_against_measurements": {"summary": "Against measurements on deposited films, at their measured densities, this method's mean error, and its root-mean-square error in a change, were: Young's modulus 15% high and 31% (9 cases, and 4 with no value); index 31% high and 76% (10 cases, and 7 with no value); dielectric constant κ 4% low and 23% (13 cases, and 1 with no value). Over amorphous materials of all sorts, they were 1% high and 2% for 50 bond lengths, and 1% high and 13% for 53 coordination numbers. The index did no better than predicting no change. No formation energy or thermal conductivity was compared.", "properties": {"Young's modulus": {"bar": "missed, with an error in a change of 31%, against a bar of 22% and 143% for predicting no change", "least_change_taken_as_resolved": "37%"}, "dielectric constant κ": {"bar": "missed, with an error in a change of 23%, against a bar of 15% and 40% for predicting no change", "least_change_taken_as_resolved": "27%"}, "mean bond length": {"bar": "missed, with an error in a change of 2.7% among films, against a bar of 2% and 22% for predicting no change", "least_change_taken_as_resolved": "4%"}, "mean coordination number": {"bar": "missed, with an error in a change of 13% (15% among films), against a bar of 10% and 69% for predicting no change", "least_change_taken_as_resolved": "17%"}}, "failed": {"refractive index": "an error in a change of 76%, against a bar of 3.5% and 18% for predicting no change"}}, "atoms_in_the_cell": {"B": 26, "C": 67, "Si": 7}, "density_g_per_cm3": 3.052, "youngs_modulus_gpa": 517.07, "mean_coordination": 4.08, "mean_bond_length_angstrom": 1.641, "formation_energy_ev_per_atom": 0.486, "pressure_gpa": 14.261, "bulk_modulus_gpa": 315.207, "shear_modulus_gpa": 210.774, "hse06_gap_between_levels_at_gamma_ev": 0.539, "failures": ["It gave no response to a field. The electrons didn't reach self-consistency."], "structure_from_the_learned_potential": {"cubic_cell_side_angstrom": 8.869, "positions_angstrom": {"B": [[8.425, 7.855, 4.398], [5.258, 0.457, 7.688], [2.653, 7.33, 1.356], [6.093, 7.755, 5.398], [1.984, 8.268, 2.578], [7.822, 6.205, 0.92], [6.552, 2.94, 7.208], [3.967, 6.364, 2.559], [4.993, 4.503, 3.404], [6.258, 4.698, 7.45], [6.48, 3.511, 3.958], [6.364, 8.036, 3.134], [0.627, 0.703, 1.644], [2.806, 4.485, 2.365], [0.241, 7.488, 6.044], [4.536, 8.416, 3.973], [0.085, 5.872, 8.216], [0.53, 3.853, 4.921], [1.205, 8.456, 4.782], [2.455, 5.919, 6.297], [0.851, 3.674, 0.645], [7.328, 4.524, 1.467], [1.602, 4.732, 3.661], [3.209, 1.562, 6.543], [3.79, 7.363, 6.649], [2.531, 1.523, 0.184]], "C": [[1.299, 1.157, 4.697], [7.435, 4.37, 3.078], [2.421, 3.894, 4.827], [0.337, 1.424, 6.744], [7.639, 1.14, 8.531], [2.067, 7.474, 3.916], [5.091, 0.14, 5.296], [6.197, 5.308, 5.878], [8.74, 6.903, 2.043], [8.738, 6.542, 3.49], [1.511, 3.216, 5.891], [3.219, 1.372, 1.522], [4.988, 2.784, 0.756], [8.751, 5.072, 5.776], [7.656, 3.877, 7.844], [5.507, 1.584, 2.513], [5.181, 0.083, 2.66], [7.484, 5.783, 5.317], [2.268, 1.64, 3.727], [6.773, 1.764, 6.13], [6.376, 6.555, 3.201], [3.048, 2.499, 8.029], [3.857, 6.31, 5.231], [6.16, 5.432, 1.131], [8.153, 1.625, 5.808], [4.526, 3.747, 5.859], [5.45, 8.362, 8.864], [5.232, 6.527, 5.879], [1.63, 1.704, 6.047], [7.78, 7.063, 8.358], [3.86, 3.463, 2.938], [4.278, 3.309, 8.401], [6.509, 1.368, 7.545], [4.155, 2.372, 5.375], [5.58, 5.539, 8.69], [3.056, 5.746, 1.441], [1.21, 6.202, 4.078], [0.137, 1.124, 8.05], [2.931, 6.554, 7.632], [7.562, 7.276, 5.565], [1.309, 4.187, 2.066], [3.207, 2.754, 4.135], [2.302, 0.923, 2.554], [3.583, 7.11, 3.949], [1.19, 0.767, 0.123], [8.478, 8.378, 1.997], [1.197, 3.823, 7.175], [5.597, 1.547, 5.106], [8.412, 1.86, 2.116], [0.198, 7.341, 7.657], [1.021, 6.107, 5.574], [6.285, 1.976, 3.753], [5.388, 5.776, 2.478], [7.506, 5.729, 3.749], [8.815, 4.628, 7.211], [4.183, 0.078, 6.559], [3.36, 4.812, 5.589], [6.125, 2.208, 1.244], [1.818, 3.399, 8.282], [4.243, 2.36, 1.976], [5.614, 4.268, 4.965], [7.726, 1.342, 3.415], [8.699, 1.675, 4.526], [7.552, 2.182, 0.874], [5.118, 3.599, 7.217], [7.753, 8.744, 3.289], [8.056, 3.564, 0.407]], "Si": [[1.761, 7.782, 8.485], [7.223, 8.468, 0.576], [1.117, 5.872, 1.138], [3.779, 5.258, 8.681], [0.057, 3.322, 3.058], [5.975, 7.002, 7.736], [4.156, 8.577, 1.209]]}}, "structure_relaxed_by_dft": {"cubic_cell_side_angstrom": 8.869, "positions_angstrom": {"B": [[8.411, 7.866, 4.4], [5.257, 0.477, 7.622], [2.649, 7.379, 1.349], [6.08, 7.74, 5.352], [1.985, 8.262, 2.565], [7.62, 6.396, 0.995], [6.543, 2.947, 7.219], [3.989, 6.378, 2.562], [5.001, 4.538, 3.425], [6.266, 4.667, 7.438], [6.505, 3.48, 3.997], [6.394, 8.071, 3.076], [0.594, 0.67, 1.607], [2.807, 4.433, 2.312], [0.199, 7.451, 6.022], [4.55, 8.402, 3.929], [0.161, 5.87, 8.246], [0.364, 3.728, 4.986], [1.242, 8.457, 4.724], [2.475, 5.864, 6.293], [0.836, 3.71, 0.65], [7.224, 4.415, 1.553], [1.506, 4.642, 3.717], [3.198, 1.583, 6.536], [3.766, 7.355, 6.608], [2.534, 1.505, 0.184]], "C": [[1.297, 1.179, 4.669], [7.411, 4.368, 3.117], [2.466, 3.876, 4.812], [0.342, 1.414, 6.731], [7.639, 1.161, 8.534], [2.079, 7.444, 3.932], [5.093, 0.143, 5.26], [6.203, 5.302, 5.885], [8.734, 6.838, 2.054], [8.731, 6.535, 3.512], [1.522, 3.234, 5.863], [3.228, 1.386, 1.511], [4.99, 2.807, 0.743], [8.718, 5.029, 5.796], [7.663, 3.943, 7.89], [5.522, 1.61, 2.497], [5.21, 0.102, 2.612], [7.488, 5.768, 5.345], [2.319, 1.632, 3.729], [6.767, 1.819, 6.113], [6.367, 6.596, 3.258], [3.051, 2.457, 8.02], [3.872, 6.32, 5.237], [6.231, 5.543, 1.163], [8.149, 1.674, 5.816], [4.534, 3.749, 5.858], [5.46, 8.354, 8.769], [5.253, 6.531, 5.897], [1.639, 1.692, 6.034], [7.772, 7.012, 8.357], [3.896, 3.477, 2.947], [4.236, 3.334, 8.411], [6.483, 1.436, 7.573], [4.182, 2.366, 5.39], [5.582, 5.479, 8.714], [3.058, 5.753, 1.481], [1.199, 6.15, 4.089], [0.139, 1.131, 8.042], [2.951, 6.517, 7.628], [7.547, 7.295, 5.555], [1.334, 4.136, 2.081], [3.247, 2.739, 4.142], [2.35, 0.927, 2.56], [3.592, 7.106, 3.932], [1.177, 0.743, 0.107], [8.498, 8.352, 2.02], [1.219, 3.817, 7.18], [5.605, 1.55, 5.095], [8.417, 1.848, 2.099], [0.166, 7.314, 7.613], [1.035, 6.048, 5.582], [6.287, 1.97, 3.75], [5.408, 5.81, 2.489], [7.495, 5.745, 3.801], [8.829, 4.625, 7.234], [4.159, 0.081, 6.519], [3.388, 4.796, 5.578], [6.132, 2.235, 1.238], [1.807, 3.383, 8.29], [4.253, 2.378, 1.952], [5.614, 4.282, 4.959], [7.725, 1.357, 3.419], [8.718, 1.793, 4.504], [7.567, 2.187, 0.868], [5.1, 3.629, 7.226], [7.768, 8.756, 3.321], [8.052, 3.597, 0.434]], "Si": [[1.79, 7.729, 8.451], [7.206, 8.487, 0.561], [1.182, 5.896, 1.19], [3.772, 5.222, 8.715], [0.031, 3.314, 3.042], [5.943, 6.94, 7.711], [4.178, 8.574, 1.147]]}}, "run_times": ["melt and quenches on learned NEPs in LAMMPS, and an anneal on PET-MAD-S 1.6, 6 runs (100 atoms): 3,994 to 8,562 s each on 4 vCPUs (AMD EPYC, Intel Xeon).", "r²SCAN+rVV10 relaxation in VASP, 6 runs (100 atoms): 240 to 1,024 s each on 16 vCPUs (AMD EPYC, Intel Xeon).", "r²SCAN response to a field in VASP, 2 runs (100 atoms): 946 to 1,347 s each on 16 vCPUs (AMD EPYC).", "r²SCAN+rVV10 force constants in VASP (100 atoms): 928 s on 16 vCPUs (AMD EPYC).", "r²SCAN+rVV10 elastic constants in VASP, 5 runs (100 atoms): 335 to 1,223 s each on 16 vCPUs (AMD EPYC, Intel Xeon).", "HSE06 levels in VASP, 4 runs (100 atoms): 59 to 171 s each on 16 vCPUs (AMD EPYC).", "r²SCAN optical spectrum in VASP, 4 runs (100 atoms): 147 to 346 s each on 16 vCPUs (AMD EPYC, Intel Xeon).", "r²SCAN+rVV10 force constants in VASP, with no result: 562 s on 16 vCPUs (AMD EPYC).", "r²SCAN+rVV10 elastic constants in VASP, with no result: 396 s on 16 vCPUs (AMD EPYC).", "r²SCAN response to a field in VASP, with no result, 2 runs: 125 to 2,790 s each on 16 vCPUs (AMD EPYC)."]}